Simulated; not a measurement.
{"formula": "SrCuAs", "space_group": "P6_3/mmc", "property": "point defect", "of": {"defect": "Se on As's site"}, "method": {"name": "HSE06 supercell at one k-point, with the atoms held where r²SCAN left them after a search in PBEsol, and corrected for its size", "program": "VASP 6.6.1, with our DFT code for the band gap and the permittivities, and pydefect 0.10.1 for the correction", "known_error": "Twenty donors' levels were 0.13 eV from measured ones on average, but the eight deeper than 0.1 eV were 0.3 off and the worst 1.2."}, "notes": ["Charges from +1 to −1 were calculated, in a supercell of 48 atoms whose images lie 11.2 Å apart. There, at one mean-value k-point, away from Γ, VASP relaxed ten defect structures with PBEsol, and then, with r²SCAN, the best at each charge that the defect held. A relaxation stops, often at its first step in the second functional, once it is predicted to gain under 4 meV more in the first or 8 meV in the second, and that gain is counted. One that runs out of steps may have up to 50 meV left. The size correction (after Kumagai and Oba) uses a static permittivity of 16.5 to 19.2 by axis.", "Only the nearest neighbours are listed, so longer bonds may be left out.", "A shallow level's depth isn't the hybrid's own, since the model takes its mass and permittivity from the study in r²SCAN."], "caution": "Some of these results are doubtful; see the notes after them.", "structure": {"cell": {"a": 4.248, "c": 8.566}, "sites": [["Sr", "2a", 0, 0, 0], ["Cu", "2c", "1/3", "2/3", 0.25], ["As", "2d", "1/3", "2/3", 0.75]], "relaxed_in": "r²SCAN", "starting_structure": "a calculated one from the Materials Project"}, "values": {"host_band_gap_eV": 0.54, "stable_charges": [1, 0], "transition_levels": [{"charges": "+1/0", "above_valence_band_eV": 0.51, "below_conduction_band_eV": 0.03, "kind": "shallow donor"}]}, "ground_state": {"method": "r²SCAN", "program": "our DFT code", "energy_above_hull_meV_per_atom": 0, "magnetic_order": "none"}, "notes_on_the_results": {"notes": ["VASP then ran HSE06 on two of the defect's structures and on the perfect cell, with the atoms held. Those are the states that were stable in r²SCAN or might become so, and the hybrid hasn't tested any other charge. The valence-band top is the perfect cell's highest level, moved by r²SCAN's step from its k-point to the true top, and the gap of 0.5 eV is HSE06's by our DFT code.", "As the Fermi level rises through the gap, the defect's charge goes from +1 to 0. (+1/0) is shallow: no deeper state of its electron was found, and a hydrogen-like model with a calculated band mass of 0.68 free-electron masses binds it by roughly 0.028 eV. No negative state was found to be stable in the gap.", "Counting from the valence-band top, the study from r²SCAN's energies, in the same gap, has (+1/0) shallow, about 0.028 eV from the conduction-band bottom by a hydrogen-like model.", "At a charge of +1, it has 3 Cu at 2.55 Å and 6 Sr at 3.29 Å, where As had 3 Cu at 2.45 Å and 6 Sr at 3.26 Å.", "In HSE06 some of the charge is in a band at a charge of 0, so that state is left out.", "At a charge of −1 the extra electrons spread widely from each of the search's usual starting structures that settled in PBEsol, whose conduction band lies too low. So four distorted starting structures were relaxed again at a k-point where that band lies 0.17 eV higher. None gave a settled structure with those electrons localised in the gap. A DX centre isn't ruled out.", "These further numbers aren't settled. A state at a charge of 0 isn't counted, since some of the charge is in a band. If it is counted, then by HSE06's own states, at +1 and 0, (+1/0) lies 0.03 eV below the conduction-band bottom. The energy of so spread an electron depends on the cell. At its one k-point, the perfect crystal's lowest empty level lies 0.22 eV above the conduction-band bottom, and the electron gains up to 0.12 eV by exchange with itself.", "The remaining notes are on the crystal's structure and ground state.", "In r²SCAN, a gap as narrow as this crystal's is often half the real one, or less."]}, "run_times": {"this_property": ["Our DFT code, r²SCAN single point (6 atoms, 81 k-points): 6 s on 4 vCPUs (AMD EPYC).", "Our DFT code, HSE06 single point with band energies, 2 runs (6 atoms, 196 k-points): 44 s (bands at 3 k-points) and 57 s (bands at 1 k-point) on 16 vCPUs (AMD EPYC).", "Our DFT code, r²SCAN single point with band energies (6 atoms, 196 k-points, bands at 4 k-points): 8 s on 4 vCPUs (AMD EPYC).", "Our DFT code, r²SCAN DFPT Γ-point phonons, permittivity and Born charges with their ground state (6 atoms, 405 k-points, further k-points of its own for the field's response): 66 s on 16 vCPUs (AMD EPYC).", "pydefect, finite-size charge corrections, 10 runs: 2 s each on 4 vCPUs, summing to 20 s.", "Its runs, timed or not, include those on the perfect crystal, and the semilocal search for the defect's structures."]}}